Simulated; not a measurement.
{"film": "amorphous In–Ti oxide (In:Ti = 5:1)", "defect": "an oxygen vacancy", "series": "Oxygen vacancies in amorphous In–Ti oxide (In:Ti = 5:1), from site to site", "method": "Plane-wave PAW DFT in our DFT code, at the one k-point (¼, ¼, ¼) and at the film's own fixed lattice. r²SCAN found the structures, with the middle of a smooth cutoff at 330 eV in the searches and then at 540 eV. HSE06, DD-PBE0 and HISS are single points at those structures, at 510 eV. DD-PBE0 has 1/ε∞ = 0.24 of exact exchange, by the film's calculated ε∞, and HISS is a double range-separated hybrid. An even number of electrons was relaxed without spin, and then tested for a lower magnetic state in r²SCAN, but in the hybrids' single points only at saddles with a narrow gap, and where Ti has about a fifth or more of r²SCAN's highest filled level. \"HSE06, relaxed\" is no single point, but has each structure converged again in HSE06. At each charge DFT relaxed starting structures about the site, and for a full shell that stayed there a learned potential proposed more. The lowest form at the site was taken, which needn't be the lowest in the cell. Where hops were searched, it then settled, step by step, into any lower minimum that it reaches with its electrons kept, either over less than 0.2 eV or, if that minimum is no hop away, by a way no higher than its lowest hop. Values are for the settled form unless they say otherwise. No search was made for single electrons on one or two Ti ions, which r²SCAN may not hold. A vacancy lies at that O site of the perfect film which is left over when all O are matched to those by the least movement, so it can move while trapped electrons stay on some of the same metals. An ionised one often settles at another site, and its main level then includes that move. Annealing, which wasn't done, would let an ionised one find lower sites and the glass close up further about it, and so raise its levels. Where no other start held two electrons, some moved metals or an O by 1 to 3 Å to make room for them, and how fast such a form arises is unknown. A formation energy has the Fermi level at the conduction edge, counts O from ½O₂ and H from ½H₂ at rest, and has Kumagai and Oba's correction for a charge's images. A level (q/q′) is the Fermi level at which those charges tie. Levels are counted from the same method's conduction edge in the perfect cell, with its atoms at rest, so a negative one is in the gap and a positive one in the band. That edge is at Γ, from a 2×2×2 mesh. Electrons that spread over more than a quarter of the atoms are the band's, and give no value. Atoms' shares and charges, lengths and harmonic wavenumbers are r²SCAN's. A free energy adds the ideal gas and three modes for each atom that comes or goes, and no other change in the film's vibrations or edges. To see whether the glass itself had relaxed, each full shell's form was undone, with any missing O put back in the best of up to 25 holes. A form one hop away wasn't, and may include such a gain. It's the end of one of the lowest few hops, and others may end lower. A metal counts as bonded to O and to H within 2.65 and 2.45 Å for In and 2.55 and 2.3 Å for Ti. A bond to O is broken or made if it passes that by 0.15 Å on both sides. Coordinates are in Å from the O, the vacant site, the H or the middle of two H.", "film's_making": "The film is modelled by 6 cubic and periodic cells of 155 atoms, with no surface and no hydrogen of their own. They're fully oxidised (In at +3, Ti at +4), so no cation dopes them, and they have no carriers. A learned potential cooled each from a melt, at 30 K/ps from 1,900 to 700 K, at no pressure. Its cations began mixed at random, and cells so small can't show whether they would separate. 1 more of this film's cells was dropped for beginning to crystallise. r²SCAN relaxed the cells to zero pressure, though a cube keeps a shear stress, mostly of 1 to 2 GPa, and aged them: it put a vacancy (neutral, and +2) or a proton at each O, or a hydride beside each metal atom, relaxed, undid that and relaxed again, and kept forms that were over 0.04 eV lower with no O–O or metal–metal bond. A wider search can still find lower ones. A sputtered or ALD film isn't made so, and its structure may differ.", "known_errors": "A random sample of defects was repeated, across some tens of amorphous oxides of In or Sn with various other cations. At the same structures, 34 r²SCAN levels differed in VASP by 0.03 eV, and 70 formation energies by 0.05 (root mean squares; 2 and 4% of the gap). From each method's conduction edge, 136 levels lay on average 0.53 eV higher in r²SCAN than in the RPA with G₀W₀'s edge, and 0.38 higher in HSE06 (20 and 14% of G₀W₀'s gap). DD-PBE0's and HISS's differed from the RPA's by 2 and 4% of it (root mean squares), though their gaps are 19 and 23% wider. None of those was a one-electron level, or that of a hydroxyl's own search. The following tests are of the same methods in amorphous In–Ga–Zn oxides, and not in this film. At 34 sites r²SCAN's search was repeated with twice the effort and another seed. Of their 60 forms, 49 kept their energy within 0.05 eV. Seven came out lower, by up to 0.4 eV (about 30% of r²SCAN's gap), and four higher, by up to 0.75. Forms in five compositions were relaxed again in cells eight times as large, in r²SCAN at the lower cutoff and with no new search. Some bare vacancies then gave their electrons to the band, and fell by 0.4 to 1.5 eV (30% of r²SCAN's gap or more), so the small cell can hold forms that a film wouldn't. They were all three neutral ones whose filled level lay within 0.3 eV of the conduction edge, three of 13 from there to 0.7, and seven of nine at +1 within 0.6, but none of 13 deeper forms. With electrons kept at the defect, 39 levels moved by 0.05 eV (root mean square; 4% of that gap), and 81 formation energies by 0.06, but 20 others, in which more than five atoms move over 0.5 Å, by 0.18 (15%). Where the ionised vacancy barely stays at its site, how far it settles depends on the search. ", "lab_check": "Nothing that this method gives for defects in this film has been checked against measurements. Against six measured amorphous oxides with Sn or Mg, HSE06's gaps were on average 31% too narrow, and HISS's and DD-PBE0's 12 and 15% off (root mean squares). What follows is of the same method in oxides of In, Ga and Zn alone. We found no measured thermodynamic level or formation energy of this defect in an amorphous film, so those and their trends with composition are unchecked. In crystalline ZnO, each method makes the vacancy deep, with no stable +1 charge, as is observed. Its filled level's depth there was 32% (1.0 eV) less than its absorption peak's energy in HSE06, which misses our bar of 0.8 eV, and 9 to 11% less in DD-PBE0 and HISS. With no bar set, 53 neutral vacancies' filled levels in amorphous InGaZnO₄ were compared with the mean optical depths of states in two sorts of transistor, which were put down to vacancies only by comparison with DFT. On average HSE06's were 17 and 31% too shallow, DD-PBE0's 36 and 13% too deep, and HISS's within 15%. HSE06's gap of amorphous InGaZnO₄ is 21% under measured ones, and DD-PBE0's and HISS's are 8 to 9% over.", "cell": {"atoms": "In50 Ti10 O95", "side_Å": 12.68, "film's_density_g/cm³": 6.37}, "site": "cell 6, site 150 (In3Ti), an O that was chosen at random, apart from its cell's others", "that_O_in_the_perfect_film": {"its_metals_(and_how_many_O_each_has)": "Ti at 1.96 Å (6 O), In at 2.17 Å (6 O), In at 2.23 Å (5 O), In at 2.33 Å (6 O)", "Bader_charge_e": -1.28, "electron's_potential_energy_over_the_mean_at_O_eV": 0.03, "atoms_within_3.5_Å_xyz": "O 0.00 0.00 0.00; Ti 1.62 0.64 -0.91; In -1.99 0.76 -0.39; In 0.64 -0.69 2.02; In 0.31 -1.93 -1.27; O 0.07 -2.38 0.98; O 2.37 0.30 1.18; O -1.86 -1.53 -1.28; O 1.09 2.39 -0.73; O 0.81 0.45 -2.62; O 2.36 -1.26 -1.02; O -1.61 2.57 0.67; O -3.09 -0.36 1.08; O -1.88 1.24 -2.41; O -0.61 0.47 3.23; In -2.36 -2.39 0.71"}, "cell's_gap_eV": {"r²SCAN": 1.66, "HSE06": 2.58, "DD-PBE0": 3.19, "HISS": 3.45, "HSE06, relaxed": 2.62}, "calculated_static_permittivity_in_the_correction": 18.1, "charges": [{"charge": "+2", "starting_structures": "27, of which 1 went to another place or bonding", "has_settled_at_another_O_site": {"its_metals_(and_how_many_O_each_has)": "Ti at 2.04 Å (6 O), In at 2.17 Å (6 O), In at 2.25 Å (5 O), In at 2.30 Å (7 O)", "Bader_charge_e": -1.28, "electron's_potential_energy_over_the_mean_at_O_eV": -0.04}, "from_the_chosen_site_Å": 2.86, "film's_change": {"furthest_move": "O by 2.59 Å", "move_over_0.5_Å": "2 O and 1 In", "bonds_broken": "4 In–O", "bonds_made": "5 In–O"}, "atoms_within_3.5_Å_xyz": "O 0.90 1.12 -0.28; Ti -0.73 1.89 0.07; O -0.84 -0.85 -1.87; In -2.18 -0.90 -0.15; In 1.38 -1.16 -1.71; O 1.93 -1.50 0.45; In 2.03 0.52 1.44; O -2.21 1.06 0.78; O 0.03 1.51 2.22; O -1.29 2.00 -1.69; O 1.38 0.77 -2.92; O -1.32 -3.04 0.51; O -2.36 -1.09 2.14; In -0.72 0.82 -3.27", "formation_energy_eV": {"r²SCAN": 2.3, "HSE06": 2.39, "DD-PBE0": 2.96, "HISS": 3.45, "HSE06, relaxed": 2.48}, "of_which_the_images'_correction_in_r²SCAN_eV": 0.3, "a_lower_form_one_hop_away": {"hop": "the vacancy moves", "barrier_in_r²SCAN_eV": 0.41, "formation_energy_eV": {"r²SCAN": 2.09, "HSE06": 2.11, "DD-PBE0": 2.69, "HISS": 3.01, "HSE06, relaxed": 2.2}}, "formation_energy_at_the_chosen_site,_before_it_settles_eV": {"r²SCAN": 3.28, "HSE06": 3.39, "DD-PBE0": 3.96, "HISS": 4.47, "HSE06, relaxed": 3.43}, "to_add_for_a_free_energy_eV": {"for its O, against 0.2 bar of O₂": {"100 °C": -0.39}}}, {"charge": "+1", "starting_structures": "1, of which 1 gave electrons to the conduction band", "no_form": "r²SCAN found none here, and the hybrids weren't tried."}, {"charge": "0", "starting_structures": "53, of which 44 gave electrons to the conduction band and 9 went to another place or bonding", "no_form": "r²SCAN found none here, and the hybrids weren't tried."}], "level_(+2/0)_from_the_conduction_edge_eV": "None was found: in r²SCAN no starting structure held further electrons at the defect while that stayed at its site, so there it's a shallow donor.", "note_on_the_runs": "A run of rough relaxations has up to four, with the time of all and the steps of the longest.", "run_times": ["rough r²SCAN relaxations of a search, in our DFT code, 26 runs (154 to 155 atoms): 93 to 1,152 s each on 4 vCPUs (AMD EPYC, Intel Xeon).", "relaxations with a learned potential, and not DFT (154 atoms): 4 s on one shared H100.", "r²SCAN relaxation and single point, in our DFT code, 3 runs (154 to 155 atoms): 470 to 766 s each on 8 vCPUs (Intel Xeon).", "single points in HSE06, DD-PBE0, HISS, with the search for lower states, in our DFT code, 3 runs (154 to 155 atoms): 45 to 58 s each on one H100.", "HSE06 relaxation and single point, in our DFT code, 3 runs (154 to 155 atoms): 25 to 26 s each on one H100.", "the molecule O₂ in each method, in our DFT code (2 atoms): 331 s on 8 vCPUs (AMD EPYC 9755).", "r²SCAN force constants by finite differences, in our DFT code (155 atoms): 402 s on 8 vCPUs (Intel Xeon).", "single points in r²SCAN, HSE06, DD-PBE0, HISS, with the search for lower states, in our DFT code (155 atoms): 118 s on one H100.", "single points in HSE06, with the search for lower states, in our DFT code (155 atoms): 712 s on 32 vCPUs (AMD EPYC)."]}